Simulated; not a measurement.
{"formula": "Ba3V4O13", "space_group": "C2/c", "property": "band gap", "method": {"name": "HSE06, without phonons or spin–orbit coupling, but for the values that name the coupling", "program": "dft", "known_error": "In our tests on 35 oxides of early transition metals to which it gave over 4 eV, HSE06's gap was always wider than the measured one, mostly an edge of absorption, by 1.0 eV on average."}, "notes": ["Coordinates of k are in the reciprocal axes of the conventional cell."], "structure": {"cell": {"a": 15.964, "b": 8.874, "c": 10.247, "beta": 111.58}, "sites": [["Ba", "4e", 0, 0.0998, 0.25], ["Ba", "8f", 0.2029, 0.1713, 0.6899], ["V", "8f", 0.0904, 0.1931, -0.0018], ["V", "8f", 0.1108, 0.4767, 0.3647], ["O", "4e", 0, 0.4227, 0.25], ["O", "8f", 0.0198, 0.1584, 0.5459], ["O", "8f", 0.1105, 0.3937, -0.0062], ["O", "8f", 0.1298, 0.0963, 0.8914], ["O", "8f", 0.1438, 0.138, 0.1659], ["O", "8f", 0.1619, 0.3184, 0.4356], ["O", "8f", 0.1669, 0.4516, 0.7729]], "relaxed_in": "r²SCAN", "starting_structure": "a measured one from the Crystallography Open Database"}, "values": {"band_gap_eV": 4.57, "gap_type": "indirect", "valence_top_at": "zone-boundary point k = (0, 0, 0.5)", "conduction_bottom_at": "zone-boundary point k = (1, 0, 0)", "least_direct_gap_eV": 4.62, "least_direct_gap_at": "zone-boundary point k = (0.5, 0.5, −0.5)", "band_gap_with_spin_orbit_eV": 4.57}, "ground_state": {"method": "r²SCAN", "program": "dft", "energy_above_hull_meV_per_atom": 2, "band_gap_eV": 3.38, "magnetic_order": "none"}, "notes_on_the_results": {"notes": ["Spin–orbit coupling doesn't change the gap in r²SCAN on this structure, and so is taken not to change HSE06's."]}, "run_times": {"this_property": ["HSE06 single point with band energies (40 atoms, 12 k-points, bands at 3 k-points): 2.9 min on 32 vCPUs (AMD EPYC).", "r²SCAN+SOC single point with band energies (40 atoms, 18 k-points, with a search for the band edges): 51 min on 16 vCPUs (AMD EPYC).", "Together these used 15 vCPU-hours.", "Of these, the runs added for a study of the band edges with spin–orbit coupling used 14 vCPU-hours."]}}